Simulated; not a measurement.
{"formula": "Rb3AcPu2Te6", "space_group": "C2/m", "property": "refractive index and optical absorption", "method": {"name": "r²SCAN+rVV10 by independent particles, moved to HSE06's gap, without excitons, local fields, phonons or spin–orbit coupling", "program": "dft", "known_error": "We have no test on magnets, and in our tests on 54 other crystals with direct gaps over 1.2 eV, it missed the refractive index measured below the gap by 3% on average."}, "notes": ["Spin–orbit coupling, which is left out, splits a partly filled f shell, and may change the gap and this spectrum markedly.", "The onsets share the error of HSE06's gap. We have no test on such magnets, and in our tests on four magnetic dioxides of actinides HSE06 missed the measured gap by 0.3 eV on average.", "The remaining notes are on the crystal's structure and ground state.", "A partly filled 5f shell has several states in r²SCAN, and a calculation can end in one that is up to 0.1 eV per atom above the lowest, with another gap and another ranking of the magnetic orders.", "r²SCAN+rVV10 can choose the wrong magnetic order, or give one to a crystal that really has none."], "caution": "Some of these results are doubtful; see the notes after them.", "structure": {"cell": {"a": 8.168, "b": 14.03, "c": 8.819, "beta": 107.91}, "sites": [["Rb", "2a", 0, 0, 0], ["Rb", "4g", 0, 0.3371, 0], ["Ac", "2d", 0, 0.5, 0.5], ["Pu", "4h", 0, 0.167, 0.5], ["Te", "4i", 0.2227, 0, 0.7068], ["Te", "8j", 0.2425, 0.3266, 0.7086]], "relaxed_in": "r²SCAN+rVV10", "starting_structure": "a calculated one from the Alexandria database"}, "values": {"refractive_index_at_long_wavelengths": 2.31, "electronic_permittivity": 5.32, "refractive_index_at_589_nm": 2.52, "refractive_index_at_589_nm_by_polarisation": {"nearly perpendicular to the ab plane": 2.31, "at 4° from a": 2.61, "along b": 2.64}, "birefringence_at_long_wavelengths": 0.182, "birefringence_at_589_nm": 0.335, "abbe_number": null, "onset_of_direct_absorption_at_1_per_μm_eV": 2.22, "onset_above_band_gap_eV": 0.46, "onset_of_direct_absorption_at_10_per_μm_eV": 3.19, "direct_absorption_at_589_nm_per_μm": 0.033, "efficiency_of_an_ideal_solar_cell_0.5_μm_thick_by_direct_absorption_percent": 13.6}, "ground_state": {"method": "r²SCAN+rVV10", "program": "dft", "energy_above_hull_meV_per_atom": 4, "magnetic_order": "ferromagnetic"}, "notes_on_the_results": {"notes": ["Every transition is moved up by 1.32 eV, which makes the least direct gap 1.79 eV, as in HSE06. The band gap in HSE06 is 1.76 eV, and without phonons nothing is absorbed between the two.", "The transition across r²SCAN+rVV10's least direct gap, at Γ, is forbidden or nearly so: its Kane energy 2|p|²/m is under 0.01 eV. The first transition at that point whose mean Kane energy is 1 eV or more lies 1.79 eV higher.", "Direct absorption that is under 1 per μm, but can still matter in a thick piece, begins at the least direct gap of 1.79 eV.", "Some polarisation reaches 1 per μm at 2.20 eV, and at 2.81 eV all of them do, a spread of 0.61 eV. The first polarisation lies at 9° from a and the last perpendicular to the ab plane, 83° apart.", "Up to 9 eV, the mean ε₂, smoothed by 0.1 eV, has peaks of 0.68 at 2.4 eV, 3.7 at 3.8 eV, 5.6 at 5.3 eV and 8.3 at 7.0 eV.", "Light of 589 nm lies above the direct gap, so the index there is the real part of a complex one, which we haven't tested and which can change fast with the wavelength. The mean index rises by 0.0982 from 656 to 486 nm, for an Abbe number of 15.5, which doesn't count, since the crystal absorbs at or near those wavelengths.", "Sunlight (AM1.5G) offers 20.8 mA/cm² above the band gap of 1.76 eV, of which a film 500 nm thick on a mirror, with no reflection at its front, absorbs 10.2. With only the radiative loss of a perfect absorber with that gap, a film's efficiency would be 13.6%. That is as uncertain as the absorption near the edge.", "The shift exceeds the gap that it corrects, so the strength of the absorption near the edge is uncertain. Where that absorption is strong, the index is uncertain too, even at long wavelengths. In a magnet one shift for all transitions is crude, and those within an ion's own shell, which colour many such crystals, are missing. With Pu, spin–orbit coupling could lower the edge by anything from almost nothing to about 1.2 eV, and no value from this spectrum is corrected for that. If p, d or f levels of Pu and Te form a band edge, spin–orbit coupling mixes them, which can brighten a weak or forbidden transition, though not one that parity forbids, and can shrink the spread between polarisations. r²SCAN+rVV10 misplaces the f levels of Pu, so the transitions from or to them are unreliable.", "The remaining notes are on the crystal's structure and ground state.", "The ground state's moments on plutonium are the spins alone, without the orbital moments that spin–orbit coupling brings. The real moments on plutonium, and their order, may be quite different, or they may vanish.", "The gap depends on the magnetic order: on the k-points of the final runs in r²SCAN+rVV10, an order with opposed spins at +2.7 meV per Pu has a gap about 0.4 eV wider than the given order's.", "In r²SCAN+rVV10, a gap as narrow as this crystal's is often half the real one, or less."]}, "run_times": {"this_property": ["HSE06 single point with band energies, 2 runs (12 atoms, 12 k-points, bands at 3 k-points, spin-polarised): 8.3 min each on 32 vCPUs (Intel Xeon).", "PBEsol+U single point, 2 runs (12 atoms, 6 k-points, spin-polarised): 18 to 73 s each on 4 vCPUs (Intel Xeon).", "PBEsol+U search for the lowest filling of the orbitals (12 atoms, 6 k-points, spin-polarised, light settings): 3.6 min on 4 vCPUs (Intel Xeon).", "r²SCAN+rVV10 single point with independent-particle optics, 2 runs (12 atoms, 100 k-points, spin-polarised): 5.3 min (1 k-point for the optics, 53 empty bands) and 19 min (117 empty bands, k·p interpolation between the k-points) on 16 vCPUs (Intel Xeon).", "Together these used 16 vCPU-hours."]}}